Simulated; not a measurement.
{"formula": "K3Na2SnP3", "space_group": "Cmce", "property": "effective masses", "method": {"name": "r²SCAN+rVV10 without spin–orbit coupling or phonons, as the bare bands' conductivity masses, averaged over each edge's carriers at 300 K", "program": "The DFT code and BoltzTraP2 26.3.1", "known_error": "In our tests against HSE06 with spin–orbit coupling, r²SCAN's mean masses were 8% off for the electrons of 12 semiconductors and 13% off for the holes of nine, which were mostly too light."}, "notes": ["A carrier's mass is the harmonic mean over directions.", "The distance to the next band is the least at one k-point, among the states within 0.1 eV of the edge.", "Coordinates of k are in the reciprocal axes of the conventional cell.", "The remaining notes are on the crystal's structure and ground state.", "The gap in r²SCAN+rVV10 is typically 20 to 30% too narrow, by our tests."], "values": {"electron_mass_mₑ": 0.26, "electron_masses_by_direction_mₑ": {"along a": 0.24, "along c": 0.27, "along b": 0.27}, "electron_density_of_states_mass_mₑ": 0.25, "effective_density_of_conduction_states_at_300_K_per_cm3": 3.1e+18, "conduction_bottom_at": "Γ", "distance_to_the_next_conduction_band_eV": 0.21, "hole_mass_mₑ": 2.3, "hole_masses_by_direction_mₑ": {"along a": 1.5, "along b": 2.8, "along c": 3.7}, "hole_density_of_states_mass_mₑ": 2.6, "effective_density_of_valence_states_at_300_K_per_cm3": 1e+20, "valence_top_at": "zone-boundary point k = (1, 0, 0)", "distance_to_the_next_valence_band_eV": 0.0}, "structure": {"cell": {"a": 19.827, "b": 6.617, "c": 14.904}, "sites": [["K", "8f", 0, 0.2359, 0.1802], ["K", "16g", 0.1673, 0.228, 0.8239], ["Na", "8d", 0.0808, 0, 0], ["Na", "8d", 0.2446, 0, 0], ["Sn", "8d", 0.4114, 0, 0], ["P", "8f", 0, 0.2043, 0.407], ["P", "16g", 0.1583, 0.2205, 0.604]], "relaxed_in": "r²SCAN+rVV10", "starting_structure": "a calculated one from the Materials Project"}, "ground_state": {"method": "r²SCAN+rVV10", "program": "dft", "energy_above_hull_meV_per_atom": 0, "magnetic_order": "none"}, "run_times": {"this_property": ["r²SCAN+rVV10 single point with band energies, 6 runs (36 atoms, 12 k-points): from 17 s (bands at 20 k-points) to 2.4 min (bands at 320 k-points) on 16 vCPUs (AMD EPYC), summing to 7.0 min.", "BoltzTraP2, band interpolation and Boltzmann transport (36 atoms, 16 bands, 256 irreducible k-points): 13 s on 4 vCPUs (AMD EPYC).", "Together these used 1.9 vCPU-hours."]}}